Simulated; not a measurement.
{"formula": "C4H2Cl2N4O2", "space_group": "C2/c", "property": "relaxed structure and formation energy", "method": {"name": "r²SCAN+rVV10", "program": "dft", "known_error": "On molecular and organic crystals with hydrogen in our tests, none with a Hubbard U, it put 14 formation energies 0.1 eV per atom below their measured enthalpies, and made volumes 5% too small, on average. Its competing phases and elements may have used any of our builds. Put on one zero, their energies agreed within 0.13 meV per atom in nine of ten, but about one magnetic run in fifty ended in another state."}, "notes": ["The hull is built from a list of measured and predicted phases of these elements, in the same method. Most of those were relaxed by a learned potential and then loosely by DFT, which in a few left the potential's cell as it was.", "The cohesive energy is relative to free atoms, and not to free molecules.", "An organic compound can lie far above the hull and still keep, since its bonds change only over high barriers.", "The groups are judged by their atoms' distances, and leave out bonds to metals.", "A label such as C1 counts that element's sites, in the structure's order.", "The formation energy is relative to graphite, H₂ molecules, O₂ molecules, N₂ molecules and Cl₂ molecules.", "Our list of phases has no other structure of this formula, so none was compared.", "In a crystal of molecules, the gap in r²SCAN+rVV10 was typically 35 to 45% narrower than by G₀W₀ in our tests."], "values": {"formation_energy_eV_per_atom": -0.133, "energy_above_hull_meV_per_atom": 369, "cohesive_energy_eV_per_atom": 4.63, "band_gap_eV": 2.67, "gap_is_direct": false, "least_direct_gap_eV": 2.75, "density_g_per_cm3": 1.95, "volume_Å3_per_atom": 12.7, "magnetic_order": "none", "covalent_groups_of_non_metals_per_formula_unit": {"C4H2Cl2N4O2": 1}, "dimensions_of_bonding": 0, "is_polar": false, "nearest_neighbours_Å": {"H–N": 1.01, "O–N": 1.23, "C–N": 1.3, "C–C": 1.4, "C–Cl": 1.71}, "neighbours": {"C1": "2 C at 1.40 and 1.43 Å and 1 N at 1.43 Å", "C2": "1 N at 1.32 Å, 1 C at 1.40 Å (N–C–C 123°) and 1 Cl at 1.71 Å", "C3": "2 N at 1.32 and 1.35 Å and 1 C at 1.43 Å", "C4": "2 N at 1.30 and 1.33 Å (129° apart) and 1 Cl at 1.73 Å", "H1": "1 N at 1.01 Å, facing 1 O at 1.97 Å (N–H···O 121°)", "H2": "1 N at 1.02 Å, facing 1 N at 1.99 Å (N–H···N 177°)", "O1 and O2": "1 N at 1.23 to 1.24 Å", "N1": "2 O at 1.23 and 1.24 Å (123° apart) and 1 C at 1.43 Å", "N2": "2 H at 1.01 and 1.02 Å (122° apart) and 1 C at 1.32 Å", "N3 and N4": "2 C at 1.30 to 1.35 Å (115 to 117° apart)", "Cl1 and Cl2": "1 C at 1.71 to 1.73 Å"}, "lowest_mixture_of_other_formulas": [{"formula": "N2", "space_group": "P4_2/mnm", "share_of_atoms": 0.25, "formation_energy_eV_per_atom": -0.047, "structure_is_from": "the Materials Project"}, {"formula": "CO2", "space_group": "Pa-3", "share_of_atoms": 0.214, "formation_energy_eV_per_atom": -1.384, "structure_is_from": "the Materials Project"}, {"formula": "NH4Cl", "space_group": "P-43m", "share_of_atoms": 0.214, "formation_energy_eV_per_atom": -0.706, "structure_is_from": "the Materials Project"}, {"formula": "C", "share_of_atoms": 0.179}, {"formula": "C2Cl6", "space_group": "Pnma", "share_of_atoms": 0.143, "formation_energy_eV_per_atom": -0.301, "structure_is_from": "the Materials Project"}], "energy_above_that_mixture_meV_per_atom": 369}, "measured": ["The calculation began from the structure of COD 2203202 (doi:10.1107/S160053680400100X).", "Measured: volume 13.65 Å³/atom (295 K, diffraction)."], "structure": {"cell": {"a": 17.511, "b": 6.495, "c": 13.884, "beta": 115.71}, "sites": [["C", "8f", 0.1128, 0.4314, 0.1173], ["C", "8f", 0.1426, 0.3839, 0.6735], ["C", "8f", 0.1639, 0.3381, 0.0718], ["C", "8f", 0.2523, 0.3869, 0.6317], ["H", "8f", 0.0979, 0.0745, 0.0115], ["H", "8f", 0.1874, 0.1211, 0.9858], ["O", "8f", 0.0212, 0.4501, 0.3926], ["O", "8f", 0.022, 0.1569, 0.0758], ["N", "8f", 0.0335, 0.3415, 0.1002], ["N", "8f", 0.148, 0.1618, 0.0195], ["N", "8f", 0.2132, 0.2932, 0.6827], ["N", "8f", 0.2334, 0.4405, 0.0784], ["Cl", "8f", 0.0934, 0.2628, 0.7404], ["Cl", "8f", 0.1593, 0.238, 0.3646]], "relaxed_in": "r²SCAN+rVV10", "before_relaxation": {"source": "a measured one from the Crystallography Open Database", "space_group": "C2/c", "cell": {"a": 17.667, "b": 6.708, "c": 14.425, "beta": 116.61}, "sites": [["C", "8f", 0.1142, 0.4153, 0.1166], ["C", "8f", 0.1426, 0.4078, 0.6713], ["C", "8f", 0.1633, 0.3309, 0.0706], ["C", "8f", 0.2498, 0.4015, 0.6304], ["H", "8f", 0.1046, 0.0907, 0.0114], ["H", "8f", 0.1794, 0.123, 0.9915], ["O", "8f", 0.0195, 0.4215, 0.3951], ["O", "8f", 0.0276, 0.1444, 0.083], ["N", "8f", 0.0358, 0.3208, 0.1017], ["N", "8f", 0.1471, 0.1627, 0.018], ["N", "8f", 0.2117, 0.3145, 0.6805], ["N", "8f", 0.232, 0.4327, 0.0775], ["Cl", "8f", 0.0935, 0.2957, 0.7365], ["Cl", "8f", 0.1625, 0.2227, 0.364]]}}, "notes_on_the_results": {"notes": ["DFT reaches this structure both by itself and after a learned potential has taken the relaxation's first steps. No distortion of lower symmetry was looked for, except any that an order of spins or orbitals brings, so the crystal may be unstable against one.", "Its volume ends 7% smaller than in the measured structure from which it began. The calculation leaves out thermal and zero-point expansion.", "The strongest bonds, judged by their lengths, form separate C₄H₂O₂N₄Cl₂ groups, and the shortest contact between those is H–N at 1.99 Å. Between atoms other than H it is O–O at 2.79 Å.", "The relaxed crystal is itself among the listed phases, and the Materials Project or the COD lists a sample in its space group.", "No moments survive from a start with parallel spins.", "The band gap is indirect, from the zone-boundary point k = (1, 0, 0) to Γ. The least direct gap lies at a point near k = (0.62, 0.03, 0.12). Here k is in the reciprocal axes of the conventional cell."]}, "run_times": {"relaxation_and_ground_state": ["The learned potential PET-MAD, first guess at the structure, which DFT may not use (56 atoms): 17 s on 4 vCPUs (Intel Xeon).", "r²SCAN+rVV10 single point, 2 runs (56 atoms, spin-polarised): 20 s (16 k-points) and 36 s (24 k-points) on 16 vCPUs (Intel Xeon).", "r²SCAN+rVV10 relaxation, 5 runs (56 atoms): from 10 s (24 k-points, 2 steps) to 50 s (16 k-points, 14 steps) on 16 vCPUs, summing to 2.6 min.", "r²SCAN+rVV10 single point with band energies, 5 runs (56 atoms, 24 k-points): from 10 s (bands at 10 k-points) to 74 s (bands at 52 k-points) on 16 vCPUs, summing to 2.6 min.", "Together these used 1.7 vCPU-hours."]}}